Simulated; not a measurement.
{"material": "PdCu on 4H-SiC(000-1)", "family": "contacts to silicon carbide", "design": {"semiconductor": "4H-SiC", "face": "(000-1)", "contact": "PdCu"}, "name": "PdCu on 4H-SiC(000-1)", "semiconductor": "4H-SiC", "semiconductor_face": "(000-1)", "contact": "PdCu", "contact_structure": "relaxed from COD 9008813", "contact_space_group": "Pm-3m", "spin": "none, so any magnetic order is left out", "terminating_element": null, "segregated_element": null, "method": "Periodic cells of alternating semiconductor and contact, each with two interfaces and its own orientation of the contact, which takes the strain. The learned potential PET-MAD chose each cell's endings and arrangement. Our DFT code then relaxed all but the semiconductor's middle in r²SCAN (PAW, 480 eV). A barrier joins r²SCAN's Fermi level to the bulk's HSE06 band edges through the electrostatic potential in that middle, with spin–orbit coupling in the valence edge. It is the named face's, and the interface energy is the mean of that face's and the opposite one's. The interface energy is against the bulk semiconductor and the strained contact, whose strain energy is the learned potential's, at the chemical potentials given, which are in the middle of any range that is left free, and against the pure element for any added atoms. That with no reservoir has each cell at the potentials that favour it least, of those that the two crystals allow. A relaxation has settled once its forces are under 0.12 eV/Å and the next step promises under 0.03 eV, or once they are under 0.35 eV/Å and two steps have gained under 0.03 eV.", "check_against_measurements": {"summary": "This method failed its comparison with measurements on such contacts. Against 8 published barriers of cleanly laid or reacted contacts on bare 6H-SiC, it was 0.39 eV off (root mean square), and 0.18 eV too high on average. Seven more, on oxygen-covered 3C-SiC, were 0.71 eV too low. Over all 15, the difference between two contacts was 0.51 eV off, which is worse than the 0.41 eV of predicting none, and had the right sign in only 12 of 23 pairs that differ by 0.2 eV or more. Most compounds, and interface energies, are unchecked. The calculated gaps are 0.11 to 0.14 eV under the measured ones in Hara's thesis (Kyoto University). So these values are this method's, and aren't known to be a real contact's.", "properties": {}}, "notes": ["on this polar face the barrier is rough, as the potential's slope in the semiconductor's middle is followed in a straight line to the face", "every interface is clean and at 0 K; the search lets the outer 3 to 4 Å of each crystal mix, which for a reactive metal can take up most or all of the contact, as that may be only 11 Å thick", "the search is short and can miss the lowest arrangement, and the barriers have no image lowering or band bending", "the k-mesh is shifted to leave out the zone's centre, so states at a band's very edge aren't sampled; a negative barrier means that the Fermi level lies in the band, and its size is rough", "VASP supplied the band edges' small steps from the k-mesh to the true extrema, and the spin–orbit shift", "the search could add or remove outer atoms, so the element that meets the contact needn't be the one that usually ends this face"], "caution": "Some of these results are doubtful; see the notes after them.", "electron_barrier_eV": 2.09, "hole_barrier_eV": 1.05, "hse06_band_gap_eV": 3.14, "interface_energy_J_per_m2": 1.09, "interface_energy_with_no_reservoir_J_per_m2": 1.59, "values_are": "means over the cells", "cells_without_a_result": 0, "barrier_standard_error_eV": 0.27, "barrier_standard_error_is": "from the 0.27 eV by which such a contact's cells usually scatter", "chemical_potentials_against_the_elements_eV": {"Si": -0.36, "C": -0.36, "Pd": -0.13, "Cu": -0.13}, "cells": [{"contact_face": "(111)", "contact_strains_percent": [-3.5, -3.5], "area_angstrom2": 57.4, "formula": "C56Cu28Pd34Si64", "electron_barrier_eV": 2.09, "hole_barrier_eV": 1.05, "interface_energy_J_per_m2": 1.09, "rough_electron_barrier_at_the_opposite_face_eV": 1.34, "k_mesh": [4, 4, 1], "largest_force_eV_per_angstrom": 0.077, "relaxation_settled": true, "thickest_mixed_layer_angstrom": 1.6, "contact_atoms": 62, "contact_atoms_over_3.6_angstrom_from_the_semiconductors": 35, "structure_from_the_learned_potential": {"lattice_angstrom": [[6.152, 5.327, 0.0], [-7.689, 2.664, 0.0], [-2.618, -0.654, 36.763]], "species": ["Cu", "Cu", "Cu", "Cu", "Pd", "Pd", "Pd", "Cu", "Si", "Cu", "Cu", "Pd", "Pd", "Pd", "Pd", "Pd", "Cu", "Si", "Si", "Si", "Si", "Si", "Si", "Si", "C", "C", "C", "C", "C", "C", "C", "Si", "Si", "Si", "Si", "Si", "Si", "Si", "C", "C", "C", "C", "C", "C", "C", "Si", "Si", "Si", "Si", "Si", "Si", "Si", "C", "C", "C", "C", "C", "C", "C", "Si", "Si", "Si", "Si", "Si", "Si", "Si", "C", "C", "C", "C", "C", "C", "C", "Si", "Si", "Si", "Si", "Si", "Si", "Si", "C", "C", "C", "C", "C", "C", "C", "Si", "Si", "Si", "Si", "Si", "Si", "Si", "C", "C", "C", "C", "C", "C", "C", "Si", "Si", "Si", "Si", "Si", "Si", "Si", "C", "C", "C", "C", "C", "C", "C", "Si", "Si", "Si", "Si", "Si", "Si", "Si", "C", "C", "C", "C", "C", "C", "C", "Si", "Si", "Si", "Si", "Si", "Pd", "Pd", "Si", "Pd", "Si", "Pd", "Pd", "Pd", "Cu", "Cu", "Cu", "Cu", "Pd", "Pd", "Pd", "Pd", "Cu", "Cu", "Cu", "Cu", "Pd", "Pd", "Pd", "Pd", "Cu", "Cu", "Cu", "Cu", "Pd", "Pd", "Pd", "Pd", "Cu", "Cu", "Cu", "Cu", "Pd", "Pd", "Pd", "Pd", "Cu", "Cu", "Cu", "Cu", "Pd", "Pd", "Pd", "Pd"], "cartesian_positions_angstrom": [[-5.328, 3.11, -15.315], [-2.181, 6.038, -15.09], [2.429, 4.649, -14.833], [-1.37, 1.688, -14.921], [1.103, 2.455, -14.506], [-2.975, 3.647, -14.565], [0.334, 6.107, -14.299], [6.324, 5.349, -13.87], [2.423, 6.918, -13.657], [-0.795, 3.997, -13.466], [3.535, 2.879, -13.251], [3.957, 5.432, -12.716], [-1.656, 6.093, -12.221], [-5.263, 3.185, -12.674], [1.444, 4.29, -12.359], [-0.208, 1.883, -12.226], [-2.77, 3.526, -12.05], [-3.068, 5.359, -10.401], [1.485, 2.702, -10.445], [0.036, 5.295, -10.445], [-0.022, 0.058, -10.446], [-4.654, 2.69, -10.434], [3.057, 5.306, -10.465], [-1.46, 2.606, -10.304], [-1.512, 6.241, -9.8], [-3.065, 3.547, -9.824], [3.075, 3.534, -9.791], [1.54, 6.241, -9.815], [-6.166, 3.58, -9.766], [-0.005, 3.574, -9.677], [-1.569, 0.85, -9.71], [-1.527, 6.225, -7.887], [3.078, 3.55, -7.886], [-3.067, 3.555, -7.885], [1.541, 6.226, -7.899], [-6.158, 3.561, -7.873], [0.004, 3.563, -7.821], [-1.543, 0.875, -7.839], [0.005, 7.108, -7.265], [-4.61, 4.438, -7.269], [-1.543, 4.454, -7.254], [4.618, 4.427, -7.251], [-3.079, 1.784, -7.26], [1.552, 4.453, -7.253], [-0.003, 1.777, -7.237], [0.001, 1.774, -5.346], [1.547, 4.448, -5.353], [-4.613, 4.442, -5.36], [4.616, 4.435, -5.353], [-3.079, 1.779, -5.356], [-1.541, 4.444, -5.353], [0.0, 7.105, -5.36], [-6.148, 3.552, -4.725], [3.078, 3.552, -4.724], [-3.077, 3.554, -4.724], [-1.536, 6.217, -4.722], [-1.54, 0.887, -4.725], [0.004, 3.556, -4.727], [1.536, 6.221, -4.724], [-6.152, 3.552, -2.832], [3.076, 3.552, -2.832], [-3.076, 3.552, -2.832], [-1.538, 6.215, -2.832], [-1.538, 0.888, -2.832], [0.0, 3.552, -2.832], [1.538, 6.215, -2.832], [-4.614, 2.664, -2.209], [-3.076, 5.327, -2.209], [-1.538, 2.664, -2.209], [0.0, 5.327, -2.209], [0.0, 0.0, -2.209], [1.538, 2.664, -2.209], [3.076, 5.327, -2.209], [-4.614, 2.664, -0.315], [-3.076, 5.327, -0.315], [-1.538, 2.664, -0.315], [0.0, 5.327, -0.315], [0.0, 0.0, -0.315], [1.538, 2.664, -0.315], [3.076, 5.327, -0.315], [-6.152, 3.552, 0.315], [3.076, 3.552, 0.315], [-3.076, 3.552, 0.315], [-1.538, 6.215, 0.315], [-1.538, 0.888, 0.315], [0.0, 3.552, 0.315], [1.538, 6.215, 0.315], [-6.152, 3.552, 2.203], [3.076, 3.552, 2.203], [-3.076, 3.552, 2.203], [-1.538, 6.215, 2.203], [-1.538, 0.888, 2.203], [0.0, 3.552, 2.203], [1.538, 6.215, 2.203], [0.0, 1.776, 2.826], [1.538, 4.44, 2.826], [-4.614, 4.44, 2.826], [4.614, 4.44, 2.826], [-3.076, 1.776, 2.826], [-1.538, 4.44, 2.826], [0.0, 7.103, 2.826], [-0.006, 1.785, 4.736], [1.531, 4.442, 4.737], [-4.625, 4.439, 4.711], [4.614, 4.437, 4.724], [-3.077, 1.758, 4.715], [-1.523, 4.443, 4.724], [0.008, 7.101, 4.734], [-6.163, 3.557, 5.367], [3.069, 3.542, 5.339], [-3.075, 3.546, 5.289], [-1.534, 6.222, 5.35], [-1.534, 0.884, 5.353], [0.001, 3.552, 5.407], [1.545, 6.213, 5.368], [-3.084, 3.548, 7.137], [3.08, 3.565, 7.234], [-6.179, 3.558, 7.266], [-1.565, 0.854, 7.257], [-1.499, 6.21, 7.254], [1.545, 6.177, 7.311], [0.002, 3.589, 7.361], [-3.051, 5.299, 7.77], [-4.616, 2.683, 7.794], [3.094, 5.298, 7.854], [-1.579, 2.651, 7.837], [-0.001, 5.359, 7.899], [-0.019, 0.001, 7.907], [1.551, 2.655, 7.941], [-3.256, 5.139, 9.616], [-4.454, 2.901, 9.641], [-2.062, 2.718, 9.628], [2.003, 2.644, 9.804], [-1.717, 7.809, 9.828], [3.515, 4.829, 9.99], [0.101, 6.056, 10.016], [-0.921, 4.121, 11.094], [-6.122, 3.36, 11.224], [2.261, 6.452, 11.322], [-1.311, 1.497, 11.448], [1.392, 4.095, 11.582], [-2.333, 5.982, 11.561], [-3.216, 3.358, 12.334], [0.058, 6.292, 12.579], [3.655, 4.873, 12.67], [0.624, 2.206, 13.015], [-4.583, 5.214, 13.322], [-1.003, 4.094, 13.435], [6.022, 5.202, 13.53], [-3.917, 1.335, 13.669], [1.43, 4.283, 14.354], [-5.533, 3.142, 14.302], [-1.546, 1.794, 14.315], [-2.47, 5.75, 14.564], [-0.05, 6.182, 15.216], [3.702, 4.932, 15.257], [-3.203, 3.452, 15.286], [0.649, 2.146, 15.487], [2.166, 6.594, 16.356], [6.019, 5.18, 16.208], [-0.894, 4.008, 16.133], [3.017, 2.669, 16.048], [-2.449, 5.644, 17.171], [1.405, 4.315, 17.1], [-5.492, 3.127, 17.006], [-1.626, 1.763, 17.01], [-0.082, 6.181, 17.854], [3.726, 4.865, 17.844], [-3.212, 3.406, 18.065], [0.618, 2.129, 18.1], [2.971, 2.633, 18.829], [-0.884, 3.992, 18.889], [6.022, 5.179, 18.835], [2.152, 6.508, 18.963], [-2.472, 5.644, 19.851], [1.378, 4.269, 19.864], [-5.473, 3.052, 19.595], [-1.632, 1.738, 19.617], [0.656, 2.042, 20.662], [-3.198, 3.402, 20.724], [3.68, 4.847, 20.446], [-0.102, 6.135, 20.596]]}, "structure_relaxed_in_r2scan": {"lattice_angstrom": [[6.152, 5.327, 0.0], [-7.689, 2.664, 0.0], [-2.567, -0.555, 36.767]], "species": ["Cu", "Cu", "Cu", "Cu", "Pd", "Pd", "Pd", "Cu", "Si", "Cu", "Cu", "Pd", "Pd", "Pd", "Pd", "Pd", "Cu", "Si", "Si", "Si", "Si", "Si", "Si", "Si", "C", "C", "C", "C", "C", "C", "C", "Si", "Si", "Si", "Si", "Si", "Si", "Si", "C", "C", "C", "C", "C", "C", "C", "Si", "Si", "Si", "Si", "Si", "Si", "Si", "C", "C", "C", "C", "C", "C", "C", "Si", "Si", "Si", "Si", "Si", "Si", "Si", "C", "C", "C", "C", "C", "C", "C", "Si", "Si", "Si", "Si", "Si", "Si", "Si", "C", "C", "C", "C", "C", "C", "C", "Si", "Si", "Si", "Si", "Si", "Si", "Si", "C", "C", "C", "C", "C", "C", "C", "Si", "Si", "Si", "Si", "Si", "Si", "Si", "C", "C", "C", "C", "C", "C", "C", "Si", "Si", "Si", "Si", "Si", "Si", "Si", "C", "C", "C", "C", "C", "C", "C", "Si", "Si", "Si", "Si", "Si", "Pd", "Pd", "Si", "Pd", "Si", "Pd", "Pd", "Pd", "Cu", "Cu", "Cu", "Cu", "Pd", "Pd", "Pd", "Pd", "Cu", "Cu", "Cu", "Cu", "Pd", "Pd", "Pd", "Pd", "Cu", "Cu", "Cu", "Cu", "Pd", "Pd", "Pd", "Pd", "Cu", "Cu", "Cu", "Cu", "Pd", "Pd", "Pd", "Pd", "Cu", "Cu", "Cu", "Cu", "Pd", "Pd", "Pd", "Pd"], "cartesian_positions_angstrom": [[-5.367, 3.094, -15.383], [-2.254, 5.996, -14.994], [2.56, 4.608, -14.775], [-1.353, 1.701, -14.946], [1.124, 2.462, -14.488], [-3.045, 3.585, -14.546], [0.309, 6.078, -14.371], [6.336, 5.362, -13.857], [2.379, 6.842, -13.625], [-0.848, 3.99, -13.505], [3.523, 2.855, -13.2], [3.989, 5.43, -12.708], [-1.621, 6.093, -12.213], [-5.276, 3.098, -12.687], [1.394, 4.334, -12.396], [-0.205, 1.926, -12.239], [-2.8, 3.529, -12.044], [-3.078, 5.364, -10.394], [1.474, 2.723, -10.463], [0.057, 5.285, -10.455], [-0.025, 0.071, -10.449], [-4.665, 2.682, -10.428], [3.071, 5.32, -10.472], [-1.453, 2.617, -10.31], [-1.507, 6.244, -9.816], [-3.072, 3.548, -9.822], [3.068, 3.55, -9.793], [1.552, 6.24, -9.807], [-6.17, 3.592, -9.773], [-0.008, 3.583, -9.66], [-1.565, 0.859, -9.698], [-1.526, 6.226, -7.892], [3.078, 3.552, -7.889], [-3.068, 3.552, -7.886], [1.546, 6.226, -7.9], [-6.16, 3.566, -7.881], [0.005, 3.565, -7.82], [-1.54, 0.877, -7.838], [0.006, 7.11, -7.268], [-4.609, 4.439, -7.268], [-1.545, 4.455, -7.252], [4.62, 4.428, -7.25], [-3.076, 1.784, -7.252], [1.554, 4.454, -7.246], [-0.001, 1.778, -7.227], [0.002, 1.777, -5.343], [1.547, 4.447, -5.352], [-4.611, 4.441, -5.36], [4.617, 4.435, -5.352], [-3.077, 1.782, -5.352], [-1.542, 4.448, -5.352], [0.003, 7.106, -5.36], [-6.148, 3.552, -4.726], [3.078, 3.551, -4.724], [-3.075, 3.555, -4.724], [-1.534, 6.219, -4.723], [-1.54, 0.888, -4.725], [0.002, 3.558, -4.726], [1.539, 6.22, -4.724], [-6.152, 3.552, -2.832], [3.076, 3.552, -2.832], [-3.076, 3.552, -2.832], [-1.538, 6.215, -2.832], [-1.538, 0.888, -2.832], [0.0, 3.552, -2.832], [1.538, 6.215, -2.832], [-4.614, 2.664, -2.209], [-3.076, 5.327, -2.209], [-1.538, 2.664, -2.209], [0.0, 5.327, -2.209], [0.0, 0.0, -2.209], [1.538, 2.664, -2.209], [3.076, 5.327, -2.209], [-4.614, 2.664, -0.315], [-3.076, 5.327, -0.315], [-1.538, 2.664, -0.315], [0.0, 5.327, -0.315], [0.0, 0.0, -0.315], [1.538, 2.664, -0.315], [3.076, 5.327, -0.315], [-6.152, 3.552, 0.315], [3.076, 3.552, 0.315], [-3.076, 3.552, 0.315], [-1.538, 6.215, 0.315], [-1.538, 0.888, 0.315], [0.0, 3.552, 0.315], [1.538, 6.215, 0.315], [-6.152, 3.552, 2.203], [3.076, 3.552, 2.203], [-3.076, 3.552, 2.203], [-1.538, 6.215, 2.203], [-1.538, 0.888, 2.203], [0.0, 3.552, 2.203], [1.538, 6.215, 2.203], [0.0, 1.776, 2.826], [1.538, 4.44, 2.826], [-4.614, 4.44, 2.826], [4.614, 4.44, 2.826], [-3.076, 1.776, 2.826], [-1.538, 4.44, 2.826], [0.0, 7.103, 2.826], [-0.004, 1.782, 4.734], [1.534, 4.439, 4.736], [-4.624, 4.438, 4.711], [4.614, 4.437, 4.724], [-3.075, 1.758, 4.713], [-1.521, 4.445, 4.724], [0.005, 7.1, 4.731], [-6.162, 3.554, 5.365], [3.071, 3.538, 5.343], [-3.072, 3.546, 5.284], [-1.536, 6.223, 5.351], [-1.533, 0.885, 5.352], [0.003, 3.55, 5.403], [1.546, 6.213, 5.363], [-3.075, 3.549, 7.123], [3.081, 3.561, 7.235], [-6.178, 3.553, 7.26], [-1.56, 0.857, 7.254], [-1.501, 6.21, 7.251], [1.549, 6.18, 7.292], [0.008, 3.588, 7.348], [-3.048, 5.295, 7.773], [-4.604, 2.682, 7.781], [3.097, 5.296, 7.843], [-1.576, 2.652, 7.835], [0.003, 5.363, 7.883], [-0.019, 0.0, 7.914], [1.554, 2.651, 7.946], [-3.23, 5.103, 9.612], [-4.473, 2.931, 9.612], [-2.037, 2.754, 9.619], [1.983, 2.635, 9.814], [-1.706, 7.785, 9.81], [3.468, 4.809, 9.995], [0.146, 6.03, 10.02], [-0.927, 4.146, 11.119], [-6.124, 3.31, 11.218], [2.254, 6.498, 11.291], [-1.309, 1.479, 11.398], [1.389, 4.095, 11.618], [-2.354, 5.996, 11.562], [-3.22, 3.384, 12.389], [0.009, 6.236, 12.625], [3.655, 4.881, 12.684], [0.612, 2.184, 12.963], [-4.603, 5.232, 13.369], [-1.002, 4.04, 13.459], [6.012, 5.215, 13.505], [-3.938, 1.327, 13.631], [1.412, 4.295, 14.347], [-5.547, 3.119, 14.313], [-1.58, 1.76, 14.358], [-2.446, 5.748, 14.534], [-0.057, 6.163, 15.254], [3.681, 4.882, 15.261], [-3.221, 3.47, 15.244], [0.644, 2.155, 15.438], [2.2, 6.615, 16.316], [6.01, 5.2, 16.154], [-0.925, 3.973, 16.164], [2.989, 2.631, 16.142], [-2.442, 5.674, 17.136], [1.392, 4.363, 17.049], [-5.513, 3.074, 17.02], [-1.612, 1.735, 17.062], [-0.105, 6.157, 17.936], [3.694, 4.837, 17.87], [-3.208, 3.438, 17.993], [0.671, 2.175, 18.042], [2.992, 2.61, 18.886], [-0.903, 3.953, 18.907], [6.012, 5.244, 18.78], [2.169, 6.56, 18.929], [-2.412, 5.706, 19.789], [1.381, 4.325, 19.747], [-5.498, 3.042, 19.626], [-1.652, 1.727, 19.696], [0.685, 2.114, 20.612], [-3.215, 3.478, 20.688], [3.663, 4.824, 20.467], [-0.075, 6.145, 20.64]]}}], "notes_on_the_results": {"notes": ["in its cell the two crystals have mixed, so the interface isn't abrupt: the barrier there is that of the mixed layer found, and not of the contact's own crystal and face, and the interface energy includes the heat of that reaction, as far as this thin cell and short search let it go", "the search could add or remove atoms at the chemical potentials given, as if from a reservoir, and the interface energy includes what that gained; had the two crystals been their only source, with pure elements left over, the same cells would give 1.59 J/m², or less if those elements reacted in turn"]}, "run_times": ["structure search with the learned potential PET-MAD (182 atoms): 621 s on 16 vCPUs (Intel Xeon).", "r²SCAN relaxation in our DFT code (182 atoms): 168 s on 16 vCPUs (AMD EPYC).", "r²SCAN single point in our DFT code (182 atoms): 1,066 s on 16 vCPUs (AMD EPYC)."]}